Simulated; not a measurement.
{"formula": "Bi2MnS4", "space_group": "C2/m", "property": "surface energy and band edges", "of": {"face": "(3 1 -2)", "termination": "S, with Bi at 0.25 Å, S at 0.49 Å and BiS2 at 0.63 Å beneath it as cut"}, "method": {"name": "r²SCAN on a slab, with HSE06 for the band edges that are marked so", "program": "dft", "known_error": "Magnets with a gap are untested, and on ten faces of other crystals ionisation energies were on average 0.8 eV too low in r²SCAN and 0.4 eV off in HSE06, and up to 1.7 and 1.1 too low."}, "notes": ["The slab was started in the crystal's magnetic order, and no other was tried at the face.", "The band edges are the crystal's own, and leave out the face's states in the gap.", "The moments are sizes, for each element's outermost atoms, however deep those lie. Each is within a sphere whose radius is about 0.4 of its atom's shortest bond, so a change in that bond at the face changes the value by that alone.", "The cut breaks 6.8 Bi–S (2.70 to 3.00 Å) and 3.4 Mn–S (2.64 to 2.67 Å) bonds per nm², for the two new faces together.", "The slab's atoms weren't shaken in DFT, so any distortion that orders the orbitals at the face may have been missed. In our tests with a U on six faces whose ions have a choice of orbitals, shaking lowered two surface energies, by 12 and 23%.", "The slab is bare and stoichiometric. A learned potential (PET-OMat) chose its cut and starting positions, from which r²SCAN relaxed it, with its middle held. A reconstruction may have been missed.", "The remaining notes are on the crystal's structure and ground state.", "Without spin–orbit coupling, the gap in r²SCAN of a compound of Pb, Bi or Po can be far wider than the real one, as it is in PbTe and Bi₂Te₃.", "With spin–orbit coupling a gap in r²SCAN is usually too narrow, so it needn't be nearer the real one than the gap without.", "r²SCAN can choose the wrong magnetic order, or give one to a crystal that really has none."], "caution": "Some of these results are doubtful; see the notes after them.", "structure": {"cell": {"a": 12.699, "b": 3.924, "c": 14.888, "beta": 115.04}, "sites": [["Bi", "4i", 0.2189, 0, 0.3694], ["Bi", "4i", 0.3507, 0, 0.1378], ["Mn", "2a", 0, 0, 0], ["Mn", "2c", 0, 0, 0.5], ["S", "4i", 0.0096, 0, 0.1699], ["S", "4i", 0.165, 0, 0.6754], ["S", "4i", 0.3436, 0, 0.9595], ["S", "4i", 0.3954, 0, 0.5493]], "relaxed_in": "r²SCAN", "starting_structure": "a calculated one from the Open Quantum Materials Database", "slab": {"atoms": 84, "thickness_A": 17.2, "surface_cell": {"a": 8.66, "b": 13.64, "gamma": 95.6}}}, "values": {"surface_energy_J_per_m2": 0.33, "ionisation_energy_eV": 4.77, "electron_affinity_eV": 3.46, "ionisation_energy_hse06_eV": 5.25, "electron_affinity_hse06_eV": 3.34, "gap_at_face_eV": 1.14, "filled_surface_states_above_valence_top_eV": 0.16, "tensile_surface_stress_averaged_over_directions_N_per_m": 0.4, "outer_atoms_move_out_from_slab_middle_A": {"S": 0.05}, "moment_within_spheres_of_topmost_atoms_μB": {"Mn": 4.24}, "their_moment_within_spheres_in_the_crystal_μB": {"Mn": 4.31}}, "ground_state": {"method": "r²SCAN", "program": "dft", "energy_above_hull_meV_per_atom": 4, "magnetic_order": "antiferromagnetic"}, "notes_on_the_results": {"notes": ["The surface energy isn't converged with thickness, or else the two slabs' spins or orbitals are in different states: a thinner slab gives 0.38 J/m².", "The surface stress isn't converged with thickness: a thinner slab gives 0.0 N/m.", "The values leave out spin–orbit coupling, which takes the crystal's gap from 1.31 to 0.80 eV, and can move both band edges.", "The remaining notes are on the crystal's structure and ground state.", "In its magnetic order, a distortion shifts atoms by up to 0.01 Å, which is averaged out in the structure that is given.", "The ground state's band edges weren't searched for again with spin–orbit coupling, so its gap with that may be too wide."]}, "run_times": {"this_property": ["The learned potential PET-OMat, first guess at the structure, which DFT may not use (28 atoms): 7 s on 4 vCPUs (Intel Xeon).", "The learned potential PET-OMat, screening and relaxations of candidate slabs, 4 runs: from 39 s (at most 96 atoms, 1 face) to 3.5 min (at most 96 atoms, 14 faces) on 16 vCPUs, summing to 8.3 min.", "r²SCAN single point, 13 runs (spin-polarised): from 14 s (28 atoms, 24 k-points) to 2.2 min (56 atoms, 8 k-points, cell with vacuum) on 16 vCPUs, summing to 12 min.", "r²SCAN relaxation in a fixed cell, 6 runs (spin-polarised, cell with vacuum): from 56 s (28 atoms, 9 k-points, 6 steps) to 4.7 min (84 atoms, 6 k-points, 6 steps) on 16 vCPUs, summing to 20 min.", "r²SCAN single point with band energies, 4 runs (spin-polarised): from 16 s (28 atoms, 18 k-points, bands at 1 k-point) to 13 min (84 atoms, 12 k-points, bands at 17 k-points, cell with vacuum) on 16 vCPUs (Intel Xeon), summing to 22 min.", "HSE06 single point with band energies (28 atoms, 18 k-points, bands at 6 k-points, spin-polarised): 81 s on 32 vCPUs (Intel Xeon).", "HSE06 single point, 3 runs (spin-polarised, cell with vacuum): from 93 s (28 atoms, 4 k-points) to 29 min (56 atoms, 6 k-points) on 16 vCPUs (Intel Xeon), summing to 40 min.", "Together these used 28 vCPU-hours.", "These runs were for 3 cuts of its faces together."]}}